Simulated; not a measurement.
{"formula": "CdGaSbS", "space_group": "R3m", "property": "point defect", "of": {"defect": "S vacancy"}, "method": {"name": "r²SCAN+rVV10 supercell at one k-point, searched from several starting structures in PBEsol, corrected for its size, and set against HSE06's band edges", "program": "VASP 6.6.1, with our DFT code for the band edges and the permittivity, and pydefect 0.10.1 for the correction", "known_error": "Seven anion vacancies' levels were 0.6 eV from measured ones on average; formation energies were 0.5 eV off for Schottky and Frenkel pairs, nearly all in halides, and a like calculation of neutral oxygen vacancies was 0.8 eV off."}, "notes": ["Charges from +2 to −2 were calculated, in a supercell of 48 atoms whose images lie 11.2 Å apart. There, at one mean-value k-point, away from Γ, VASP relaxed 14 defect structures with PBEsol, and then, with r²SCAN+rVV10, the best at each charge that the defect held. A relaxation stops, often at its first step in the second functional, once it is predicted to gain under 4 meV more in the first or 8 meV in the second, and that gain is counted. One that runs out of steps may have up to 50 meV left. The size correction (after Kumagai and Oba) uses a static permittivity of 11.7 to 12.4 by axis.", "The remaining notes are on the crystal's structure and ground state.", "Without spin–orbit coupling, a narrow gap in r²SCAN+rVV10 of a compound of Sb, Te, Hg or Tl can be too wide as well as too narrow.", "With spin–orbit coupling a gap in r²SCAN+rVV10 is usually too narrow, so it needn't be nearer the real one than the gap without."], "caution": "Some of these results are doubtful; see the notes after them.", "values": {"host_band_gap_eV": 0.91, "stable_charges": [0, -1, -2], "transition_levels": [{"charges": "0/-1", "above_valence_band_eV": 0.87, "below_conduction_band_eV": 0.04}, {"charges": "-1/-2", "above_valence_band_eV": 0.89, "below_conduction_band_eV": 0.02}], "formation_energy_with_fermi_level_at_valence_band_top_eV": {"+2": 1.81, "+1": 1.9, "0": 1.33, "-1": 2.2, "-2": 3.09}, "formation_energy_with_fermi_level_in_mid_gap_eV": 1.33, "growth_for_these_energies": {"favours_the_defect": "most", "chemical_potentials_from_elements_at_0_K_eV": {"S": -1.57}, "in_equilibrium_with": ["the phases into which the crystal would decompose, in its place", "elemental Cd", "solid CdS from the Materials Project"]}, "opposite_growth": {"chemical_potentials_from_elements_at_0_K_eV": {"S": -1.17}, "in_equilibrium_with": ["the phases into which the crystal would decompose, in its place", "elemental Sb", "solid CdS from the Materials Project", "solid GaSb from the Materials Project", "solid CdGa₂S₄ from the Materials Project"], "adds_to_formation_energy_eV": 0.41}, "unpaired_electrons": {"0": 0, "-1": 1, "-2": 0}}, "structure": {"cell": {"a": 4.239, "c": 20.65}, "sites": [["Cd", "3a", 0, 0, 0], ["Ga", "3a", 0, 0, 0.489], ["Sb", "3a", 0, 0, 0.8655], ["S", "3a", 0, 0, 0.3762]], "relaxed_in": "r²SCAN+rVV10", "starting_structure": "a calculated one, made by putting other elements into a structure from the Materials Project or the Crystallography Open Database and relaxing it with the learned potential PET-OMat"}, "ground_state": {"method": "r²SCAN+rVV10", "program": "our DFT code", "energy_above_hull_meV_per_atom": 14, "magnetic_order": "none"}, "repeats": [{"of": "the study of a defect", "report": ["With r²SCAN+rVV10, our DFT code recomputed the charge states that are stable or nearly so, on VASP's structures, with its own PAW files and elemental energies. The conditions of growth, the permittivity and HSE06's shift of the band edges weren't recomputed. Our DFT code's orbitals weren't examined, so VASP's runs decide which states count, and which of them move with a band edge. VASP's values are in brackets. Counting from the valence-band top, it has (0/−1) at 0.90 eV (0.87 eV); (−1/−2) at 0.90 eV (0.89 eV). The defect's formation energy in mid-gap is 1.48 eV (1.33 eV).", "VASP finds no donor level, and the states that our DFT code repeated give none."], "run_times": {"this_calculation": ["Our DFT code, r²SCAN+rVV10 single point, 4 runs (1 k-point): from 41 s (48 atoms) to 55 s (47 atoms, spin-polarised, charged cell) on 4 vCPUs (Intel Xeon), summing to 3.0 min.", "pydefect, finite-size charge corrections, 2 runs: 2 to 3 s each on 4 vCPUs (AMD EPYC).", "Our DFT code, r²SCAN+rVV10 single point with band energies, 2 runs (4 atoms, 196 k-points): 9 s (bands at 4 k-points) and 11 s (bands at 26 k-points) on 4 vCPUs (Intel Xeon).", "Together these used 14 vCPU-minutes."]}}], "notes_on_the_results": {"notes": ["Aligned by the mean electrostatic potential, HSE06's valence-band top lies 0.17 eV below r²SCAN+rVV10's, and its conduction-band bottom 0.24 eV above r²SCAN+rVV10's, whose gap is 0.50 eV with the supercell's settings. These values leave out spin–orbit coupling, which narrows the ground state's gap by 0.20 eV. Unless it is said below, a deep level stays put while those edges move, so its depth changes by that edge's shift.", "No positive state was found to be stable in the gap (though the crossing (+2/0) lies only 0.24 eV inside the valence band).", "At a charge of 0, its nearest Ga (at first 2.33 Å away) moves about 0.6 Å inwards, and its 3 nearest Cd (at first 2.60 Å away) move by up to 0.5 Å outwards and 0.5 Å inwards. At a charge of −1, with one unpaired electron and 31% of the atoms' spin on two Cd, its nearest Ga (at first 2.33 Å away) moves about 0.75 Å inwards, and its 3 nearest Cd (at first 2.60 Å away) move about 0.45 Å inwards. At a charge of −2, its nearest Ga (at first 2.33 Å away) moves about 0.75 Å inwards, and its 3 nearest Cd (at first 2.60 Å away) move about 0.45 Å inwards.", "At a charge of +2 it or the atoms near it can rearrange, but the best such structure that was found misses being stable by 0.47 eV where it comes nearest: its nearest Ga (at first 2.33 Å away) moves about 0.5 Å outwards, and its 3 nearest Cd (at first 2.60 Å away) move about 0.6 Å outwards.", "These energies put the crystal 14 meV per atom above its competing phases of other formulas, which is within the functional's error, so it is taken as level with them, which narrows the chemical potentials' range or fixes them.", "That near the conduction-band bottom, and at so high a charge, (−1/−2) may not lie in the gap at all, given the error of the correction for the cell's size.", "The level (0/−1) lies inside r²SCAN's own conduction band, and would leave the gap if it moved with that edge to HSE06's. The level (−1/−2) lies inside r²SCAN's own conduction band, and would leave the gap if it moved with that edge to HSE06's. The charge −1 is stable by only 0.01 eV, which is within this method's error, so it may not be stable at all."]}, "run_times": {"this_property": ["Our DFT code, r²SCAN single point, 2 runs (4 atoms): 6 s (108 k-points) and 8 s (392 k-points) on 4 vCPUs (AMD EPYC).", "Our DFT code, r²SCAN single point with band energies, 4 runs (4 atoms): from 5 s (196 k-points, bands at 4 k-points) to 13 s (242 k-points, bands at 150 k-points) on 4 vCPUs (AMD EPYC), summing to 32 s.", "Our DFT code, HSE06 single point with band energies (4 atoms, 196 k-points, bands at 1 k-point): 36 s on 16 vCPUs (AMD EPYC).", "Our DFT code, r²SCAN DFPT Γ-point phonons, permittivity and Born charges with their ground state (4 atoms, 392 k-points, further k-points of its own for the field's response): 1.7 min on 4 vCPUs (AMD EPYC).", "pydefect, finite-size charge corrections, 15 runs: 2 to 4 s each on 4 vCPUs, summing to 50 s.", "Its runs, timed or not, include those on the perfect crystal, and any on an element, but not those behind its hull of competing phases."]}}